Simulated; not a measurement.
{"formula": "BaZn3V2O8(OH)2", "space_group": "R-3m", "property": "point defect", "of": {"defect": "Al on Zn's site"}, "method": {"name": "r²SCAN supercell at one k-point, searched from several starting structures in PBEsol, relaxed in VASP, given its energies by single points in our DFT code, corrected for its size, and set against HSE06's band edges", "program": "VASP 6.6.1 for the supercells' structures, with our DFT code for their energies, our DFT code for the band edges and the permittivity, and pydefect 0.10.1 for the correction", "known_error": "Twenty donors' levels were 0.15 eV from measured ones on average, but the seven deeper than 0.1 eV were 0.4 off and the worst 1.4; formation energies were 0.5 eV off for Schottky and Frenkel pairs, nearly all in halides, and a like calculation of neutral oxygen vacancies was 0.8 eV off. All those tests but the oxygen vacancies' had VASP's energies for the supercells, and not our DFT code's. The cells weren't relaxed again in our DFT code, which would usually change the energies only slightly. A capture's relaxation and emission peak are more sensitive to that."}, "notes": ["Only the nearest neighbours are listed, so longer bonds may be left out. In such a compound of V, HSE06's gap may be too wide as well as too narrow, and the levels' depths err with it. The edges' error also passes into the formation energies of charged states, and of those with a shallow or localised carrier.", "The remaining notes are on the crystal's structure and ground state.", "In our tests on thirteen oxides of pentavalent V, the gap in r²SCAN was from 13% narrower than the measured one to 30% wider, and more often wider."], "caution": "Some of these results are doubtful; see the notes after them.", "values": {"host_band_gap_eV": 4.66, "stable_charges": [1, 0], "further_charges_may_be_stable": true, "transition_levels": [{"charges": "+1/0", "above_valence_band_eV": 3.56, "below_conduction_band_eV": 1.1, "kind": "electron localised at the defect"}], "formation_energy_with_fermi_level_at_valence_band_top_eV": {"+1": -2.53, "0": 1.02}, "formation_energy_with_fermi_level_in_mid_gap_eV": -0.2, "growth_for_these_energies": {"favours_the_defect": "most", "chemical_potentials_from_elements_at_0_K_eV": {"Al": -5.77, "Zn": -1.72}, "in_equilibrium_with": ["H₂ gas at 1000 K and 1 bar", "solid Al(OH)₃ from the Materials Project", "solid ZnAl₂O₄ from the Materials Project", "solid Ba₂V₂O₇ from the Materials Project", "solid BaV₃O₈ from the Materials Project"]}, "unpaired_electrons": {"+1": 0, "0": 1}, "capture_of_a_carrier": {"charge_before": 0, "captures": "hole", "zero_phonon_line_eV": 3.56, "relaxation_energy_eV": 1.1, "mean_phonon_energy_meV": 90, "huang_rhys_factor": 12.3, "classical_barrier_to_nonradiative_capture_eV": 1.37, "emission_peak_if_radiative_eV": 2.46, "emission_width_at_300_K_eV": 0.76}}, "structure": {"cell": {"a": 5.941, "c": 20.941}, "sites": [["Ba", "3a", 0, 0, 0], ["Zn", "9d", 0.5, 0, 0.5], ["V", "6c", 0, 0, 0.4121], ["O", "6c", 0, 0, 0.2102], ["O", "6c", 0, 0, 0.3326], ["O", "18h", 0.1607, 0.8393, 0.562], ["H", "6c", 0, 0, 0.2577]], "relaxed_in": "r²SCAN", "starting_structure": "a measured one from the Crystallography Open Database"}, "ground_state": {"method": "r²SCAN", "program": "our DFT code", "energy_above_hull_meV_per_atom": 0, "magnetic_order": "none"}, "notes_on_the_results": {"notes": ["By its imaginary polar vibration the perfect crystal would distort at 0 K, and these numbers are for the undistorted form.", "Charges from +1 to −1 were calculated, in a supercell of 72 atoms whose images lie 9.8 Å apart. There, at one mean-value k-point, away from Γ, VASP relaxed ten defect structures with PBEsol, and then, with r²SCAN, the best at each charge that the defect held. A relaxation stops, often at its first step in the second functional, once it is predicted to gain under 4 meV more in the first or 8 meV in the second, and that gain is counted. One that runs out of steps may have up to 50 meV left. The size correction (after Kumagai and Oba) uses a static permittivity taken as 12 to 54 by axis. In our DFT code's perturbation theory with r²SCAN a polar vibration is imaginary, at 21i cm⁻¹, so the crystal has no static permittivity of its own, and that vibration is taken as real and very soft.", "Aligned by the mean electrostatic potential, HSE06's valence-band top lies 0.90 eV below r²SCAN's, and its conduction-band bottom 0.53 eV above r²SCAN's, whose gap is 3.22 eV with the supercell's settings. Unless it is said below, a deep level stays put while those edges move, so its depth changes by that edge's shift.", "The formation energies and levels are from single points in our DFT code with r²SCAN, at the same k-point, on the structures that VASP relaxed: the perfect cell's and the defect's at charges of +1, 0 and −1, and also as the trapped electron distorts it. The elements' energies are our DFT code's too, as the chemical potentials are. The structures, the spins, the orbitals that decide which states count and the relaxation that follows a capture are VASP's. So are r²SCAN's own gap and band edges above, and the energy by which the perfect crystal traps a carrier, which therefore compares only roughly with the energies here.", "At the level (+1/0) the electron is localised on a single V (one with 4 O neighbours). Its energy is taken from the orbital that it fills, in the distorted cell with that orbital empty, since r²SCAN would spread it out, and moves with the conduction-band bottom from r²SCAN to HSE06. It isn't known whether the defect can turn negative, since no starting structure put a second electron into the first one's distortion.", "At a charge of +1, it has 6 O at 1.86 to 1.95 Å, where Zn had 6 O at 1.94 to 2.18 Å. At a charge of 0 the defect has the localised electron. 78% of its orbital is on one V, with 6% on one O nearby. The V's 4 bonds to O, of 1.67 to 1.78 Å, lengthen by between 0.04 and 0.09 Å.", "At a charge of 0 the defect can capture a hole from the valence-band top, which frees 3.56 eV. The atoms then move, by 2.7 amu^½ Å in mass-weighted distance, and give 1.10 eV to phonons, so the emission peaks at 2.46 eV. Of that relaxation, 0.42 eV is the correction for the cell's size, mostly for the ions' polarisation beyond it. The motion and its forces are only those within the cell. By the forces that set off that motion, the phonons' mean energy is 90 meV, and so the Huang–Rhys factor is 12. That makes the band 0.74 eV wide at half its height in the cold, and 0.76 eV at 300 K. The two states' parabolas cross 1.4 eV up, which is the classical barrier to capture without light. Any error in HSE06's gap passes into these energies. Stiff modes rule the phonons' mean energy, so the Huang–Rhys factor is a lower bound. In our tests in GaN, this method's emission peaks were 0.15 to 0.9 eV too low.", "At a charge of −1 the extra electrons spread widely from each of the search's usual starting structures that settled in PBEsol, whose conduction band lies too low. A DX centre isn't ruled out.", "By this method an electron also traps itself in the perfect crystal, by 0.83 eV, so no more than the rest of its depth binds it to the defect.", "H₂ and O₂ are taken as no richer than at 1000 K and 1 bar, and all else is at 0 K. With the Fermi level less than 2.53 eV above the valence-band top its energy is below zero, so it would form until it had pushed the Fermi level back."]}, "run_times": {"this_property": ["Our DFT code, r²SCAN single point (18 atoms, 50 k-points): 10 s on 4 vCPUs (AMD EPYC).", "Our DFT code, HSE06 single point with band energies (18 atoms, 25 k-points, bands at 3 k-points): 56 s on 16 vCPUs (AMD EPYC).", "Our DFT code, r²SCAN single point with band energies (18 atoms, 108 k-points, bands at 4 k-points): 11 s on 4 vCPUs (AMD EPYC).", "Our DFT code, r²SCAN DFPT Γ-point phonons, permittivity and Born charges with their ground state (18 atoms, 50 k-points, further k-points of its own for the field's response): 32 s on 16 vCPUs (AMD EPYC).", "pydefect, finite-size charge corrections, 16 runs: 2 to 4 s each on 4 vCPUs, summing to 37 s.", "Our DFT code, r²SCAN single point, 5 runs (72 atoms, 1 k-point): from 24 s (charged cell) to 59 s (spin-polarised) on 4 vCPUs (Intel Xeon), summing to 2.9 min.", "Our DFT code, r²SCAN single point with band energies (18 atoms, 108 k-points, bands at 14 k-points): 13 s on 4 vCPUs (Intel Xeon).", "Its runs, timed or not, include those on the perfect crystal, and any on an element, but not those behind its hull of competing phases."]}}